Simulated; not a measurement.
{"formula": "RuIr3O8", "space_group": "Immm", "property": "dilute substitutional solute", "of": {"solute": "Fe"}, "method": {"name": "r²SCAN supercell, relaxed in a fixed cell and corrected for its strain", "program": "dft", "known_error": "In pure non-magnetic metals, plain r²SCAN missed 22 measured heats of solution by 0.13 eV on average and up to 0.5, 32 changes of volume by 0.6 Å³ and up to 3.8, with transition metals' the worst, and 18 bindings with a vacancy by 0.07 eV and up to 0.2, and all three heats at saturation were 0.3 to 0.7 eV too high; no compound was checked; no magnet was checked in this functional."}, "notes": ["Those differ slightly, which adds to the error of any difference between the runs, and can by itself fail a check.", "One atom of Fe took the place of one of Ru or Ir or O in a ferromagnetic supercell of 96 atoms that repeats every 11.0 Å, and the atoms were relaxed in the fixed cell. Each of six unlike sites was calculated.", "No site between the atoms was calculated. Each relaxation kept its starting symmetry, so a lower form with less would have been missed. Zero-point motion and the entropy of vibrations are left out.", "An element's sites are numbered in the order in which the structure lists them.", "The values leave out spin–orbit coupling.", "The remaining notes are on the crystal's structure and ground state.", "Without a U, r²SCAN can turn an insulating oxide or halide with moments into a metal.", "The magnetic orders were compared without spin–orbit coupling, which is strong on Ru, and can change which is lowest.", "r²SCAN can give a metal moments that are too large, or that the real one lacks, and can choose the wrong order."], "values": {"replaces": "Ru", "heat_of_solution_from_its_element_eV": -1.91, "chemical_potential_of_the_replaced_atom_for_that_heat_from_its_element_eV": -1.47, "heat_of_solution_at_saturation_eV": 0.66, "change_of_volume_Å3_per_solute_atom": -5.0, "solute_moment_μB": -1.2}, "structure": {"cell": {"a": 6.301, "b": 6.342, "c": 6.346}, "sites": [["Ru", "2a", 0, 0, 0], ["Ir", "2b", 0, 0.5, 0.5], ["Ir", "4f", 0.2509, 0.5, 0], ["O", "4i", 0, 0, 0.3077], ["O", "4j", 0.5, 0, 0.3081], ["O", "8n", 0.2493, 0.1918, 0]], "relaxed_in": "r²SCAN", "starting_structure": "an ordered model of a disordered alloy, made by putting other elements into a structure from the Materials Project or the Crystallography Open Database and relaxing it with the learned potential PET-OMat"}, "ground_state": {"method": "r²SCAN", "program": "dft", "energy_above_hull_meV_per_atom": 0, "magnetic_order": "ferromagnetic"}, "notes_on_the_results": {"notes": ["Its heat of solution on Ru is −1.91 eV, counted from ferromagnetic bcc Fe (space group Im-3m), so dissolving it gives off heat. That is for the growth of the host that favours the solute most, with a chemical potential, counted from the element at 0 K, of −1.47 eV for Ru, in equilibrium with O₂ gas at 1000 K and 1 bar and solid IrO₂ from the Materials Project. It would be −1.86 eV on Ir2, −1.83 eV on Ir1, 4.93 eV on O2, 5.06 eV on O1 and 5.15 eV on O3, in the growth that favours each. So those differences aren't site preferences. In a growth in which the host is poorest in Ru, the Fe prefers the site of Ru to that of Ir2 by 0.06 eV. In a growth in which the host is poorest in Ir, the Fe prefers the site of Ru to that of Ir2 by 0.04 eV. In a growth in which the host is poorest in O, the Fe prefers the site of Ru to that of Ir2 by 0.04 eV. At saturation the heat on Ru is 0.66 eV, with chemical potentials, counted from the elements at 0 K, of −2.57 eV for Fe and −1.47 eV for Ru, in equilibrium with O₂ gas at 1000 K and 1 bar, solid IrO₂ from the Materials Project and solid Fe₂O₃ from the Materials Project. The higher that is, the less dissolves. r²SCAN puts the magnetic metal Fe too low in energy beside many of its compounds, so a heat that is counted from it may be some tenths of an eV too high, above all where the solute loses its moment.", "Relaxing moves the nearest atoms: 6 O by 0.05 Å inwards on average. By the cell's stress and the host's bulk modulus, each atom of Fe would shrink the crystal by 5.0 Å³, or 47% of a mean atom's volume. For the fixed cell's strain, 0.01 eV has been taken off its energy there. The Fe has a moment of 1.16 μB, against the host's. It changes the crystal's net moment by −2.36 μB."]}, "run_times": {"this_property": ["Choice of a supercell: 3 s on 16 vCPUs (AMD EPYC).", "r²SCAN single point, 16 runs (spin-polarised): from 22 s (12 atoms, 1,536 k-points) to 7.6 min (96 atoms, 192 k-points) on 16 vCPUs (AMD EPYC), summing to 51 min.", "r²SCAN single point, 4 runs (96 atoms, 192 k-points, spin-polarised): 7.2 to 13 min each on 32 vCPUs (AMD EPYC), summing to 36 min.", "r²SCAN relaxation in a fixed cell, 14 runs (96 atoms, 3×3×3 k-mesh, spin-polarised): from 2.0 min (5 steps) to 5.9 min (7 steps) on 16 vCPUs (AMD EPYC), summing to 55 min.", "r²SCAN single point, with its SCF unconverged (96 atoms, 3×3×3 k-mesh, spin-polarised): 16 min on 16 vCPUs (AMD EPYC).", "r²SCAN single point (96 atoms, 3×3×3 k-mesh, spin-polarised): 14 min on 32 vCPUs (AMD EPYC).", "Together these used 59 vCPU-hours.", "Its runs, timed or not, include those on the perfect crystal, but not any shared ones behind its elements' energies and its competing phases."]}}